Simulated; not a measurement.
{"formula": "Mn2Fe(PO4)3", "space_group": "C2/c", "property": "Bader charges", "method": {"name": "r²SCAN+U (U = 1.7 eV on Mn and 2.5 eV on Fe), with Bader's analysis of the density", "program": "our DFT code", "known_error": "In our tests on over 100 crystals, our DFT code's and VASP's mean charges of an element differed by 0.01 e in the median, and by about 0.3 e at most, in perchlorates, where our DFT code's match a calculation with all the electrons."}, "notes": ["Sites are numbered by element in the order of the structure's list, and are given only where an element's atoms differ by 0.05 e or more.", "A Bader charge is not an oxidation state: in a salt it's usually smaller, and in an alloy it also counts how the atoms share the space.", "Our own script averages the atoms' charges, and gives any maximum of the density on a bond between two like atoms of a non-metal or metalloid to those atoms.", "The remaining notes are on the crystal's structure and ground state.", "In our tests on oxides, the gap in r²SCAN with a U missed measured ones by 0.5 eV on average, and was about as often too wide as too narrow.", "r²SCAN+U can choose the wrong magnetic order, or give one to a crystal that really has none.", "With a U, an order of the d orbitals can distort a crystal far more than it really does."], "caution": "The crystal's structure or ground state is in some doubt; see the notes after the results.", "values": {"mean_charges_e": {"Mn": 1.97, "Fe": 2.03, "P": 3.9, "O": -1.47}, "charges_of_unlike_sites_e": {"O1": -1.46, "O2": -1.47, "O3": -1.48, "O4": -1.53, "O5": -1.44, "O6": -1.45}, "mean_basin_volumes_Å3": {"Mn": 7.8, "Fe": 8.8, "P": 2.8, "O": 14.9}}, "structure": {"cell": {"a": 14.088, "b": 8.511, "c": 8.644, "beta": 124.43}, "sites": [["Mn", "8f", 0.1054, 0.2452, 0.1446], ["Fe", "4c", 0.25, 0.25, 0], ["P", "4e", 0, 0.5367, 0.25], ["P", "8f", 0.1509, 0.1001, 0.5502], ["O", "8f", 0.0365, 0.145, 0.5158], ["O", "8f", 0.0468, 0.4357, 0.1632], ["O", "8f", 0.1001, 0.3543, 0.8938], ["O", "8f", 0.1658, 0.1481, 0.3992], ["O", "8f", 0.1707, 0.0835, 0.0675], ["O", "8f", 0.24, 0.1677, 0.7512]], "relaxed_in": "r²SCAN+U (U = 1.7 eV on Mn and 2.5 eV on Fe)", "starting_structure": "a calculated one from the Alexandria database"}, "ground_state": {"method": "r²SCAN+U", "program": "our DFT code", "energy_above_hull_meV_per_atom": 76, "magnetic_order": "ferrimagnetic", "kind_of_order_is_decided_in_this_method": false}, "notes_on_the_results": {"notes": ["The remaining notes are on the crystal's structure and ground state.", "The crystal's relaxation began in space group R-3c with 36 atoms in the primitive cell, and didn't keep that symmetry.", "Another structure of this formula, one from the Materials Project in space group Pm, lies 63 meV per atom below the crystal.", "The magnetic order is undecided, since the lowest states are too close to rank with confidence.", "The gap depends on the order: in r²SCAN+U and on the same k-points, another state, with opposed spins and no net moment, has a gap that is 0.19 eV wider."]}, "run_times": {"this_property": ["Our DFT code, r²SCAN+U single point with Bader charges (36 atoms, 108 k-points, spin-polarised): 3.4 min on 16 vCPUs (Intel Xeon)."]}}